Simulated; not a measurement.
{"formula": "CaYIn4", "space_group": "Pmmm", "property": "orbital make-up of the electronic states", "method": {"name": "r²SCAN, with Löwdin's projections of the states", "program": "our DFT code", "known_error": "In our tests on 61 crystals, our DFT code and VASP agreed within 0.05 eV on a centre and 1 point on a share nine times in ten, but another choice of orbitals often changes a share by 10 to 60% of itself, and typically moves a centre by 0.1 eV, or by 0.3 for an early metal's d and 0.7 for a metal's p."}, "notes": ["Our DFT code projects the states on free atoms' orbitals, made orthogonal by Löwdin's method, and our own script averages over energy, so counts and shares are approximate.", "A shell's centre is the mean energy of the middle 80% of its filled states, over all its element's atoms, and its marks are the means around their 10% and 90% points. Its count includes its share of the bonds, so a formally empty shell has one too.", "Energies are from the Fermi level, and states are counted down to −17 eV. A shell may have gaps between its marks, so its centre is a mean and needn't be a level. Weight in a distant band can pull a mark far out, and the centre too.", "Densities of states are of both spins, and are converged to about 5%, except beside narrow peaks and in dips. Those at the Fermi level are averaged over about 0.1 eV, so beside a steep edge they take in its tail.", "The rest of the states lies in shells that aren't named, such as most elements' outer s, or in no orbital, as between the atoms. Most metals' empty p shells aren't projected on, so their neighbours' counts and shares take in part of that weight.", "The empty d shell of Ca is projected on for the shares, and not for the counts.", "The d shells of Ca and Y are wide enough to take in part of the neighbours' states, so their weight in the filled states and at the Fermi level can be too high.", "These states are calculated without spin–orbit coupling, which would split In 5p."], "values": {"filled_shells": {"Y 4d": {"electrons_per_atom": 2.2, "centre_eV": -1.95, "lower_mark_eV": -6.1, "upper_mark_eV": -0.3}, "In 5s": {"electrons_per_atom": 1.1, "centre_eV": -6.16, "lower_mark_eV": -8.4, "upper_mark_eV": -2.3}, "In 5p": {"electrons_per_atom": 2.3, "centre_eV": -2.87, "lower_mark_eV": -6.8, "upper_mark_eV": -0.6}}, "states_at_the_fermi_level_per_eV_per_atom": 0.45, "mean_states_per_eV_per_atom_in_ranges_from_the_fermi_level": {"−1.5 to 0 eV": 0.44, "−0.3 to 0 eV": 0.46, "0 to 0.3 eV": 0.48, "0 to 1.5 eV": 0.46}, "shares_at_the_fermi_level_percent": {"In 5p": 40, "Y 4d": 29, "Ca 3d": 16, "In 5s": 9, "the rest": 6}, "states_at_the_fermi_level_per_eV_per_atom_of_its_element": {"Ca 3d": 0.43, "Y 4d": 0.78, "In 5s": 0.059, "In 5p": 0.27}}, "structure": {"cell": {"a": 3.629, "b": 4.943, "c": 8.652}, "sites": [["Ca", "1a", 0, 0, 0], ["Y", "1g", 0, 0.5, 0.5], ["In", "2s", 0.5, 0, 0.3358], ["In", "2t", 0.5, 0.5, 0.1684]], "relaxed_in": "r²SCAN", "starting_structure": "a calculated one from the Alexandria database"}, "ground_state": {"method": "r²SCAN", "program": "our DFT code", "energy_above_hull_meV_per_atom": 78, "magnetic_order": "none"}, "notes_on_the_results": {"notes": ["Within 1.5 eV of the Fermi level the density of states, per eV and atom and averaged over about 0.1 eV, is highest (0.75) at the upper end of that range. Within 1.5 eV of the Fermi level it is lowest (0.26) at +0.75 eV.", "The remaining notes are on the crystal's structure and ground state.", "The crystal's relaxation began in space group P2/m with 6 atoms in the primitive cell, and ended within 0.03 Å of the higher symmetry of space group Pmmm."]}, "run_times": {"this_property": ["Our DFT code, r²SCAN single point with density of states, 2 runs (6 atoms, 280 k-points, 1,872-point k-mesh for the density of states): 24 to 27 s each on 16 vCPUs (AMD EPYC).", "Of these, the runs added for the analysis of the shells (methods run: r²SCAN) used 7.2 vCPU-minutes.", "Of these, the runs added for the analysis of the Fermi level (methods run: r²SCAN) used 6.4 vCPU-minutes.", "A calculation may also rest on runs that weren't added for it."]}}